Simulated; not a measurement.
{"formula": "Tl2CdSnSe4", "space_group": "I-42m", "property": "the gap in a hybrid whose exact exchange follows the crystal's screening at every distance", "method": {"name": "a range-separated dielectric-dependent hybrid, starting from the crystal as relaxed in r²SCAN+rVV10", "program": "dft", "run_in": "DD-RSH-CAM with spin–orbit coupling", "in_general": "DD-RSH-CAM (Chen et al., 2018, Phys. Rev. Materials 2, 073803) has full exact exchange at short range, and at long range a share 1/ε∞, by r²SCAN. Elements beyond Ni bring spin–orbit coupling, except beside some lanthanides. Zero-point motion is omitted. On 37 semiconductors without O or Cu, at measured cells, its mean error was 0.16 eV, and plain HSE06's 0.22. Many oxides' gaps are 0.5 to 1 eV too wide. The DFT code gives the permittivity, the screening and the levels. Our own scripts fit the range, and find the band edges, taking levels between the k-mesh's points from a like hybrid of shorter range."}, "values": {"band_gap_by_DD-RSH-CAM_in_eV": 1.01, "excess_of_the_least_direct_gap_over_the_band_gap_by_DD-RSH-CAM_in_eV": 0, "electronic_permittivity_by_r²SCAN": 8.47, "inverse_range_of_the_screening_in_Å⁻¹": 1.19}, "structure": {"cell": {"a": 8.045, "c": 6.885}, "sites": [["Tl", "4c", 0, 0.5, 0], ["Cd", "2a", 0, 0, 0], ["Sn", "2b", 0, 0, 0.5], ["Se", "8i", 0.1739, 0.1739, 0.2655]], "relaxed_in": "r²SCAN+rVV10", "starting_structure": "a calculated one, made by putting other elements into a structure from the Materials Project or the Crystallography Open Database and relaxing it with the learned potential PET-OMat"}, "notes_on_the_results": {"notes": ["The DFT code calculated the crystal as relaxed in r²SCAN+rVV10, with no atom moved, and made its orbitals self-consistent in the dielectric-dependent hybrid DD-RSH-CAM. Here its share of exact exchange falls from 100% at short range to 11.8% at long range, and the rest is PBE's. The share is half way down when two electrons are 0.40 Å apart.", "The share at long range is the inverse of the electronic permittivity, which by perturbation theory in r²SCAN is 8.47, the mean of the principal values 8.24, 8.24 and 8.95.", "The inverse range, μ = 1.19 Å⁻¹, is fitted to the screening, as calculated at 930 wavevectors in the random-phase approximation on r²SCAN's bands.", "Band gap in DD-RSH-CAM, with spin–orbit coupling: 1.01 eV, direct, at the zone-boundary point k = (1, 0, 0). Without the coupling the band gap is 1.20 eV. Here k is in the reciprocal axes of the conventional cell."]}, "run_times": {"this_calculation": ["r²SCAN DFPT permittivity and Born charges with their ground state (8 atoms, 5×5×5 k-mesh, further k-points of its own for the field's response): 31 s on 16 vCPUs (AMD EPYC).", "RPA@r²SCAN dielectric matrix at one q-point with its ground state (8 atoms, 3 k-points, 929 empty bands, 150 eV screening cutoff): 28 s on 16 vCPUs (AMD EPYC).", "DD-RSH-CAM single point (8 atoms, 4×4×4 k-mesh): 45 s on 16 vCPUs (AMD EPYC).", "DD-RSH-CAM's screened stand-in single point with band energies (8 atoms, 4×4×4 k-mesh, bands at 2 k-points): 90 s on 16 vCPUs (AMD EPYC).", "r²SCAN+SOC single point with band energies (8 atoms, 45 k-points, with a search for the band edges over many further k-points): 23 s on 16 vCPUs (Intel Xeon).", "DD-RSH-CAM+SOC single point (8 atoms, 4×4×4 k-mesh): 6.2 min on 16 vCPUs (Intel Xeon).", "Together these used 2.6 vCPU-hours."]}}